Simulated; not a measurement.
{"material": "amorphous Al₄₉Ta₃₀Hf₂₁ oxide", "family": "amorphous high-κ oxides", "design": {"base": "Al", "second": "Hf", "second_percent": 21, "third": "Ta", "third_percent": 30, "fourth": null, "fourth_percent": 0, "nitrogen": 0}, "nominal_atomic_percent": {"Al": 16.87, "Hf": 7.23, "O": 65.58, "Ta": 10.33}, "method": "One cell of this glass, which learned potentials quenched from the melt and DFT then relaxed. One cell's values scatter about the glass's. Springs kept the hot anions from pairing. So fast a quench leaves more disorder than a real glass has, and the composition may really crystallise or unmix. VASP then calculated the cells in r²SCAN+rVV10 at one k-point, without spin. A cell counts as relaxed if no force is over 0.15 eV/Å. A learned potential proposes how the ions follow a strain or a field, and directions in which it slides are pinned. That can leave one cell's modulus a fifth too high. The moduli are Voigt's averages, an upper bound. Neighbours are counted within 1.32 times the cation's usual distance to its three nearest anions, and their means are over the cations. The mean bond length averages each kind of bond's median. The formation energy is from the elements' crystals and molecules, whose runs had their own cutoff and k-meshes, with no correction. The electrons' responses are plain r²SCAN's. The spectrum is of independent electrons on a finer mesh, with the empty bands raised by HSE06's shift. Tauc's line is fitted where α is 30,000 to 200,000 per cm, and no gap is given where it ends well below the cells' lowest transitions. The index is at 633 nm, from ε∞ in a finite field, with that spectrum's dispersion.", "check_against_measurements": {"summary": "Against measurements on dense films and bulk glasses of oxides and oxynitrides, this method's mean error, and its root-mean-square error in a change, were: density 1% low and 5% (45 cases); Young's modulus 18% low and 21% (29 cases); index 1% high and 3% (34 cases); dielectric constant κ 3% low and 37% (76 cases); Tauc gap 13% low and 23% (31 cases, and 1 with no value). Over amorphous materials of all sorts, they were 1% high and 2% for 50 bond lengths, and 1% high and 13% for 53 coordination numbers. No formation energy or thermal conductivity was compared.", "properties": {"density": {"bar": "met", "least_change_taken_as_resolved": "12%"}, "Young's modulus": {"bar": "missed, with an error in a change of 21% (23% among films), against a bar of 11% and 64% for predicting no change", "least_change_taken_as_resolved": "26%"}, "refractive index": {"bar": "missed, with an error in a change of 4.1% among films, against a bar of 3.5% and 19% for predicting no change", "least_change_taken_as_resolved": "7%"}, "dielectric constant κ": {"bar": "missed, with an error in a change of 37% (45% among films), against a bar of 15% and 90% for predicting no change", "least_change_taken_as_resolved": "57%"}, "Tauc gap": {"bar": "missed, with an error in a change of 23%, against a bar of 9% and 39% for predicting no change", "least_change_taken_as_resolved": "26%"}, "mean bond length": {"bar": "missed, with an error in a change of 2.7% among films, against a bar of 2% and 22% for predicting no change", "least_change_taken_as_resolved": "4%"}, "mean coordination number": {"bar": "missed, with an error in a change of 13% (15% among films), against a bar of 10% and 69% for predicting no change", "least_change_taken_as_resolved": "17%"}}}, "atoms_in_the_cell": {"Al": 17, "Hf": 7, "O": 67, "Ta": 11}, "density_g_per_cm3": 6.401, "youngs_modulus_gpa": 129.251, "mean_coordination": 5.314, "mean_bond_length_angstrom": 1.929, "formation_energy_ev_per_atom": -3.24, "bulk_modulus_gpa": 100.674, "shear_modulus_gpa": 50.252, "failures": [], "structure_from_the_learned_potential": {"cubic_cell_side_angstrom": 10.777, "positions_angstrom": {"Al": [[6.32, 3.311, 2.533], [10.427, 7.61, 1.121], [1.023, 9.179, 3.203], [9.28, 10.591, 1.832], [9.403, 4.536, 5.07], [7.589, 8.413, 2.494], [6.781, 0.158, 3.504], [0.9, 4.635, 2.527], [9.121, 9.64, 4.957], [7.046, 7.069, 5.075], [10.202, 4.819, 0.185], [8.97, 2.369, 1.208], [5.449, 5.863, 2.719], [7.78, 1.949, 5.028], [8.612, 5.643, 2.778], [7.884, 2.989, 7.565], [10.386, 0.707, 7.454]], "Hf": [[3.809, 4.904, 7.241], [0.172, 1.467, 4.21], [2.338, 2.032, 7.311], [0.59, 7.24, 6.12], [3.244, 7.038, 4.315], [1.932, 7.327, 9.168], [7.924, 0.2, 9.435]], "O": [[4.156, 2.956, 8.048], [1.917, 2.423, 9.559], [4.491, 8.71, 8.187], [6.007, 7.798, 2.032], [8.298, 5.879, 4.661], [0.075, 5.293, 5.753], [1.961, 4.064, 7.339], [4.041, 3.857, 5.51], [8.61, 1.343, 7.918], [10.012, 4.675, 3.245], [1.28, 7.743, 4.244], [10.502, 3.189, 0.76], [3.474, 7.334, 10.772], [3.576, 1.775, 0.638], [5.586, 5.654, 0.866], [9.017, 4.199, 6.904], [3.269, 8.896, 3.044], [7.151, 9.21, 9.101], [4.678, 3.966, 2.791], [1.049, 8.672, 1.537], [7.038, 6.477, 9.597], [6.989, 7.67, 6.706], [3.598, 0.567, 6.167], [2.294, 4.269, 0.966], [2.126, 9.399, 9.577], [0.238, 7.737, 10.142], [7.856, 0.178, 4.898], [10.233, 4.547, 9.305], [10.136, 10.434, 8.978], [7.358, 3.712, 9.064], [9.362, 2.736, 4.829], [2.97, 5.493, 9.31], [3.8, 1.574, 3.63], [6.986, 4.936, 2.846], [6.862, 2.689, 6.241], [1.427, 0.19, 7.432], [6.198, 1.247, 9.627], [1.392, 2.795, 2.748], [2.191, 5.062, 3.709], [9.855, 8.398, 5.972], [1.745, 2.374, 5.241], [1.78, 8.366, 7.408], [0.887, 0.555, 0.675], [10.222, 0.289, 5.711], [3.638, 0.568, 8.662], [7.581, 10.141, 2.161], [5.206, 6.082, 7.902], [3.433, 8.997, 5.596], [6.784, 1.945, 3.5], [10.063, 9.781, 3.351], [5.39, 6.627, 4.395], [3.758, 6.411, 2.295], [2.861, 6.328, 6.104], [7.709, 8.479, 4.239], [4.892, 3.864, 10.339], [0.219, 2.394, 7.507], [9.608, 9.273, 0.652], [1.659, 10.725, 3.815], [0.663, 6.266, 7.967], [5.302, 10.174, 3.8], [0.337, 5.894, 1.244], [8.911, 7.282, 2.123], [7.299, 3.054, 1.071], [8.569, 5.19, 0.698], [4.63, 9.931, 0.615], [8.781, 0.87, 0.318], [9.605, 1.421, 2.586]], "Ta": [[4.275, 8.438, 1.438], [3.724, 5.309, 0.293], [1.754, 2.283, 0.589], [3.587, 10.591, 4.349], [0.072, 4.385, 7.585], [0.474, 9.786, 10.384], [3.135, 3.328, 4.008], [3.089, 9.81, 7.433], [6.17, 7.708, 8.32], [6.959, 4.809, 10.473], [4.488, 1.921, 9.666]]}}, "structure_relaxed_by_dft": {"cubic_cell_side_angstrom": 10.737, "positions_angstrom": {"Al": [[6.26, 3.31, 2.506], [10.37, 7.587, 1.091], [1.043, 9.144, 3.187], [9.262, 10.564, 1.806], [9.366, 4.527, 5.041], [7.552, 8.39, 2.471], [6.732, 0.163, 3.462], [0.911, 4.612, 2.507], [9.07, 9.608, 4.925], [7.015, 7.028, 5.046], [10.191, 4.806, 0.171], [8.944, 2.386, 1.213], [5.425, 5.894, 2.666], [7.715, 1.945, 5.013], [8.583, 5.601, 2.718], [7.841, 2.987, 7.532], [10.364, 0.695, 7.41]], "Hf": [[3.821, 4.87, 7.255], [0.172, 1.483, 4.201], [2.356, 2.019, 7.294], [0.537, 7.231, 6.117], [3.221, 6.994, 4.326], [1.953, 7.308, 9.098], [7.949, 0.19, 9.383]], "O": [[4.156, 2.94, 8.056], [1.911, 2.38, 9.532], [4.454, 8.606, 8.168], [5.962, 7.771, 2.027], [8.25, 5.838, 4.606], [0.092, 5.271, 5.716], [1.98, 4.046, 7.316], [4.066, 3.859, 5.497], [8.58, 1.349, 7.859], [9.984, 4.649, 3.224], [1.26, 7.727, 4.262], [10.496, 3.185, 0.775], [3.446, 7.324, 10.723], [3.565, 1.748, 0.676], [5.548, 5.706, 0.798], [8.976, 4.197, 6.87], [3.175, 8.879, 3.017], [7.126, 9.184, 9.04], [4.627, 3.989, 2.738], [1.035, 8.654, 1.51], [7.166, 6.482, 9.608], [6.932, 7.547, 6.697], [3.618, 0.56, 6.132], [2.253, 4.241, 1.01], [2.132, 9.37, 9.532], [0.254, 7.711, 10.081], [7.788, 0.176, 4.875], [10.164, 4.5, 9.264], [10.108, 10.403, 8.928], [7.308, 3.709, 9.02], [9.303, 2.728, 4.818], [2.91, 5.441, 9.306], [3.812, 1.577, 3.609], [6.937, 4.939, 2.77], [6.798, 2.708, 6.217], [1.438, 0.189, 7.389], [6.216, 1.229, 9.606], [1.385, 2.771, 2.774], [2.182, 5.059, 3.718], [9.747, 8.371, 5.983], [1.759, 2.375, 5.237], [1.752, 8.356, 7.35], [0.86, 0.539, 0.734], [10.175, 0.276, 5.674], [3.66, 0.54, 8.627], [7.565, 10.115, 2.136], [5.19, 5.987, 8.102], [3.456, 8.949, 5.555], [6.733, 1.947, 3.477], [10.029, 9.729, 3.322], [5.357, 6.604, 4.367], [3.721, 6.41, 2.261], [2.897, 6.311, 6.133], [7.666, 8.447, 4.216], [4.878, 3.824, 10.361], [0.234, 2.376, 7.468], [9.547, 9.242, 0.61], [1.649, 10.703, 3.809], [0.664, 6.24, 7.941], [5.263, 10.087, 3.674], [0.345, 5.892, 1.237], [8.869, 7.257, 2.098], [7.264, 3.042, 1.061], [8.569, 5.132, 0.732], [4.612, 9.92, 0.585], [8.775, 0.902, 0.304], [9.565, 1.428, 2.587]], "Ta": [[4.226, 8.436, 1.428], [3.689, 5.291, 0.315], [1.738, 2.258, 0.607], [3.576, 10.551, 4.312], [0.081, 4.362, 7.548], [0.486, 9.748, 10.348], [3.129, 3.322, 4.012], [3.102, 9.763, 7.391], [6.179, 7.637, 8.343], [6.936, 4.794, 10.444], [4.497, 1.883, 9.666]]}}, "run_times": ["melt and quench on the learned potential PET-MAD-S 1.6 (with VASP's single points, to correct its pressure), 6 runs (96 to 102 atoms): 5,918 to 6,504 s each on 4 vCPUs (AMD EPYC).", "r²SCAN+rVV10 relaxation in VASP, 6 runs (96 to 102 atoms): 287 to 862 s each on 16 vCPUs (AMD EPYC).", "r²SCAN response to a field in VASP, 4 runs (96 to 102 atoms): 714 to 1,773 s each on 16 vCPUs (AMD EPYC, Intel Xeon).", "r²SCAN+rVV10 force constants in VASP, 4 runs (96 to 102 atoms): 488 to 749 s each on 16 vCPUs (AMD EPYC).", "r²SCAN+rVV10 elastic constants in VASP, 6 runs (96 to 102 atoms): 841 to 1,891 s each on 16 vCPUs (AMD EPYC).", "HSE06 levels in VASP, 4 runs (96 to 102 atoms): 171 to 301 s each on 16 vCPUs (AMD EPYC).", "r²SCAN optical spectrum in VASP, 4 runs (96 to 102 atoms): 482 to 840 s each on 16 vCPUs (AMD EPYC)."]}